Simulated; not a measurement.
{"formula": "Mg4Te3S", "space_group": "Pmn2_1", "property": "point defect", "of": {"defect": "S vacancy"}, "method": {"name": "DD-RSH-CAM supercell at one k-point, with the atoms held where r²SCAN+rVV10 left them after a search in PBEsol, and corrected for its size", "program": "VASP 6.6.1, with our DFT code for the band gap and the permittivities, and pydefect 0.10.1 for the correction", "known_error": "Seven anion vacancies' levels were 0.2 eV from measured ones on average."}, "notes": ["Charges from +2 to −2 were calculated, in a supercell of 48 atoms whose images lie 10.5 Å apart. There, at one mean-value k-point, away from Γ, VASP relaxed 14 defect structures with PBEsol, and then, with r²SCAN+rVV10, the best at each charge that the defect held. A relaxation stops, often at its first step in the second functional, once it is predicted to gain under 4 meV more in the first or 8 meV in the second, and that gain is counted. One that runs out of steps may have up to 50 meV left. The size correction (after Kumagai and Oba) uses a static permittivity of 7.1 to 7.6 by axis.", "Only the nearest neighbours are listed, so longer bonds may be left out.", "The remaining notes are on the crystal's structure and ground state.", "The gap in r²SCAN+rVV10 is typically 20 to 30% too narrow, by our tests.", "With spin–orbit coupling a gap in r²SCAN+rVV10 is usually too narrow, so it needn't be nearer the real one than the gap without."], "caution": "Some of these results are doubtful; see the notes after them.", "values": {"host_band_gap_eV": 4.03, "stable_charges": [2, 0, -1], "further_charges_may_be_stable": true, "transition_levels": [{"charges": "+2/0", "above_valence_band_eV": 1.82, "below_conduction_band_eV": 2.21}, {"charges": "0/-1", "above_valence_band_eV": 3.47, "below_conduction_band_eV": 0.56}]}, "structure": {"cell": {"a": 8.837, "b": 7.648, "c": 7.172}, "sites": [["Mg", "2a", 0, 0.1335, 0], ["Mg", "2a", 0, 0.8259, 0.4546], ["Mg", "4b", 0.2308, 0.6783, 0.0009], ["Te", "2a", 0, 0.1581, 0.6114], ["Te", "4b", 0.2481, 0.3301, 0.1127], ["S", "2a", 0, 0.8285, 0.1112]], "relaxed_in": "r²SCAN+rVV10", "starting_structure": "a calculated one from the Alexandria database"}, "ground_state": {"method": "r²SCAN+rVV10", "program": "our DFT code", "energy_above_hull_meV_per_atom": 28, "magnetic_order": "none"}, "notes_on_the_results": {"notes": ["VASP then ran DD-RSH-CAM on five of the defect's structures and on the perfect cell, with the atoms held. Those are the states that were stable in r²SCAN or might become so, and the hybrid hasn't tested any other charge. The valence-band top is the perfect cell's highest level, moved by r²SCAN's step from its k-point to the true top, and the gap of 4.0 eV is DD-RSH-CAM's by our DFT code. These values leave out spin–orbit coupling, which narrows the ground state's gap by 0.18 eV. DD-RSH-CAM's share of exact exchange falls from 100% at short range to 21% at long range, which is the inverse of the crystal's electronic permittivity, and is half way between at 0.4 Å.", "As the Fermi level rises through the gap, the defect's charge goes from +2 to 0, then −1. (+2/0) lies 1.82 eV above the valence-band top and 2.21 eV below the conduction-band bottom. It takes more than one electron at once (negative U), and there the charge +1 lies 0.19 eV higher. (0/−1) lies 3.47 eV above the valence-band top and 0.56 eV below the conduction-band bottom.", "Counting from the valence-band top, the study from r²SCAN+rVV10's energies, in HSE06's gap of 3.3 eV, has (+2/0) at 1.28 eV; (0/−1) at 3.05 eV. That puts (+2/0) 2.06 eV and (0/−1) 0.28 eV below HSE06's conduction-band bottom.", "At a charge of +2, one Mg atom nearby moves 1.0 Å away from the site, and then has 3 Te at 2.66 Å, while 3 other Mg atoms move 0.8 Å away from the site. At a charge of 0, its 4 nearest Mg (at first 2.47 Å away) move about 0.25 Å inwards. At a charge of −1, with one unpaired electron and 68% of the atoms' spin on four Mg and three Te, its 4 nearest Mg (at first 2.47 Å away) move by 0.2 to 0.4 Å inwards.", "The study in r²SCAN has these doubts, which the hybrid hasn't tested. With the Fermi level at the valence-band top, Te on S's site and a distant vacancy of Te together cost 0.6 eV less, so there this vacancy may turn into such a pair.", "The remaining notes are on the crystal's structure and ground state.", "Learned potentials relaxed some other structures of this formula and put them higher, and DFT didn't calculate them, so one may still be lower."]}, "run_times": {"this_property": ["Our DFT code, r²SCAN DFPT permittivity and Born charges with their ground state (16 atoms, 24 k-points, further k-points of its own for the field's response): 40 s on 16 vCPUs (AMD EPYC).", "Our DFT code, RPA@r²SCAN dielectric matrix at one q-point with its ground state (16 atoms, 2 k-points, 2,022 empty bands, 150 eV screening cutoff): 2.1 min on 16 vCPUs (AMD EPYC).", "Our DFT code, DD-RSH-CAM single point (16 atoms, 3×3×3 k-mesh): 2.4 min on 16 vCPUs (AMD EPYC).", "Our DFT code, DD-RSH-CAM's screened stand-in single point with band energies (16 atoms, 3×3×3 k-mesh, bands at 3 k-points): 4.2 min on 16 vCPUs (AMD EPYC).", "Our DFT code, r²SCAN single point, 2 runs (16 atoms): 15 s (24 k-points) and 38 s (96 k-points) on 4 vCPUs (AMD EPYC).", "Our DFT code, r²SCAN single point with band energies (16 atoms, 24 k-points, bands at 57 k-points): 16 s on 16 vCPUs (AMD EPYC).", "Our DFT code, r²SCAN single point with band energies, 2 runs (16 atoms): 25 s (24 k-points, bands at 11 k-points) and 28 s (54 k-points, bands at 4 k-points) on 4 vCPUs (AMD EPYC).", "Our DFT code, HSE06 single point with band energies (16 atoms, 3×3×3 k-mesh, bands at 3 k-points): 2.4 min on 16 vCPUs (AMD EPYC).", "Our DFT code, r²SCAN DFPT Γ-point phonons, permittivity and Born charges with their ground state (16 atoms, 24 k-points, further k-points of its own for the field's response): 1.7 min on 16 vCPUs (AMD EPYC).", "pydefect, finite-size charge corrections, 18 runs: 2 to 3 s each on 4 vCPUs, summing to 39 s.", "Its runs, timed or not, include those on the perfect crystal, and the semilocal search for the defect's structures."]}}